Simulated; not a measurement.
{"formula": "RbVF4·2H2O", "space_group": "C2/c", "property": "magnetic ground state among collinear orders", "method": {"name": "r²SCAN+U (U = 1 eV on V)", "program": "dft", "known_error": "On oxides and halides with a U in our tests, it told rightly whether a magnet has a net moment or is an antiferromagnet in 158 of 184, missed measured ordered moments by 0.3 μB on average, and gave an order to 10 of 11 that really have none. Its competing phases and elements may have used one too. Put on one zero, their energies agreed within 0.13 meV per atom in nine of ten, but about one magnetic run in fifty ended in another state."}, "notes": ["The moments are spins alone, and a site's is that within a sphere whose radius is about 0.4 of its atom's shortest bond.", "In our tests on five chlorides and bromides, the gap in r²SCAN with a U was up to 1.5 eV too narrow. We have tested no fluoride, whose gap may be several eV too narrow."], "caution": "Some of these results are doubtful; see the notes after them.", "structure": {"cell": {"a": 11.961, "b": 6.289, "c": 9.123, "beta": 124.83}, "sites": [["Rb", "4e", 0, 0.2208, 0.25], ["V", "4c", 0.25, 0.25, 0], ["O", "8f", 0.1291, 0.3667, 0.7402], ["H", "8f", 0.0483, 0.2819, 0.6523], ["H", "8f", 0.177, 0.4063, 0.6846], ["F", "8f", 0.0905, 0.1613, 0.9846], ["F", "8f", 0.2388, 0.4733, 0.5787]], "relaxed_in": "r²SCAN+U (U = 1 eV on V)", "starting_structure": "a measured one from the Crystallography Open Database"}, "values": {"magnetic_order": "ferromagnetic", "kind_of_order_is_decided_in_this_method": false, "net_moment_μB_per_formula_unit": 2.0, "magnetisation_T": 0.17, "site_moments_μB": {"V": 1.52}, "list_of_orders": [{"order": "spins opposed in all of the V–V pairs at 5.04 Å, none at 5.54 Å and all at 6.76 Å", "energy_meV_per_magnetic_atom": -0.2}, {"order": "spins opposed in all of the V–V pairs at 5.04 Å, half at 5.54 Å and half at 6.76 Å", "energy_meV_per_magnetic_atom": 0.0}, {"order": "parallel spins", "energy_meV_per_magnetic_atom": 0}, {"order": "spins opposed in half of the V–V pairs at 5.04 Å, half at 5.54 Å and all at 6.76 Å", "energy_meV_per_magnetic_atom": 0.0}]}, "ground_state": {"method": "r²SCAN+U", "program": "dft", "energy_above_hull_meV_per_atom": 0}, "notes_on_the_results": {"notes": ["By their coarse meshes of k-points, the list's energies can be several meV off.", "The lowest orders that were compared lie within 1 meV per magnetic atom of each other, so in this method the crystal would order only below about 10 K, if at all, unless other pairs of spins couple more strongly.", "The magnetic order is undecided, since the lowest states are too close to rank with confidence. One of them has opposed spins and no net moment, and the values are for another.", "No state is clearly lower than this one, of those found from nine collinear starts. The list's distances and energies, per V, are from rougher runs with fewer k-points, on the structure relaxed from parallel spins. With the full k-points, and relaxed only where that promised a gain, the best other state lies 0.2 meV per V lower. That is so slight that parallel spins are shown by convention. The list leaves out further states, from 0.0 up.", "The electrons with a U may settle in several states, and this is the lowest that a search found in this cell."]}}